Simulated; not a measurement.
{"formula": "Th3In5", "space_group": "Cmcm", "property": "surface energy and work function", "of": {"face": "(1 1 1)", "termination": "In, with In at 0.18 Å and Th at 0.36 Å beneath it as cut"}, "method": {"name": "r²SCAN on a slab", "program": "dft", "known_error": "In our r²SCAN tests, work functions were 0.2 eV too low on average and up to 0.7 (37 faces of 16 crystals), and five elements' mean surface energies within 21% of measurement; compounds' are untested."}, "notes": ["The surface stress is rough: in our test on one face of a metal, it went from 0.8 to 1.9 N/m with the mesh and the thickness.", "The cut breaks 17.3 Th–In (3.28 to 3.60 Å) and 11.1 In–In (2.99 to 3.35 Å) bonds per nm², for the two new faces together.", "The slab is bare and stoichiometric. A learned potential (PET-OMat) chose its cut and starting positions, from which r²SCAN relaxed it. A reconstruction may have been missed, and no other thickness was tried.", "The values leave out spin–orbit coupling."], "structure": {"cell": {"a": 10.309, "b": 8.279, "c": 10.412}, "sites": [["Th", "4c", 0, 0.1338, 0.25], ["Th", "8e", 0.2943, 0, 0], ["In", "4c", 0, 0.52, 0.25], ["In", "8f", 0, 0.1915, 0.5513], ["In", "8g", 0.2085, 0.7848, 0.25]], "relaxed_in": "r²SCAN", "starting_structure": "a calculated one from the Materials Project", "slab": {"atoms": 32, "thickness_A": 11.0, "surface_cell": {"a": 6.61, "b": 12.33, "gamma": 83.4}}}, "values": {"surface_energy_J_per_m2": 1.04, "work_function_eV": 3.98, "tensile_surface_stress_averaged_over_directions_N_per_m": 1.3, "outer_atoms_move_out_from_slab_middle_A": {"In": 0.0}}, "ground_state": {"method": "r²SCAN", "program": "dft", "energy_above_hull_meV_per_atom": 0, "magnetic_order": "none"}, "notes_on_the_results": {"notes": ["Another cut of this face gives 1.09 J/m²."]}, "run_times": {"this_property": ["The learned potential PET-OMat, first guess at the structure, which DFT may not use (16 atoms): 8 s on 4 vCPUs (AMD EPYC).", "The learned potential PET-OMat, screening and relaxations of candidate slabs, 3 runs (at most 112 atoms): from 31 s (1 face) to 4.3 min (14 faces) on 16 vCPUs (AMD EPYC), summing to 5.8 min.", "r²SCAN relaxation in a fixed cell, 5 runs (cell with vacuum): from 32 s (16 atoms, 36 k-points, 5 steps) to 81 s (32 atoms, 24 k-points, 6 steps) on 16 vCPUs (AMD EPYC), summing to 5.1 min.", "r²SCAN single point, 8 runs: from 29 s (16 atoms, 567 k-points) to 90 s (32 atoms, 54 k-points, cell with vacuum) on 16 vCPUs (AMD EPYC), summing to 7.5 min.", "Together these used 4.9 vCPU-hours.", "These runs were for 5 cuts of its faces together."]}}